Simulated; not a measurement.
{"formula": "SrLaRh2Al4", "space_group": "Amm2", "property": "electric field gradients and quadrupole couplings", "method": {"name": "r²SCAN", "program": "dft", "known_error": "In our tests on 74 crystals, 83 quadrupole couplings of various elements lay typically 10% from the measured ones, and within 25% four times in five, though small ones can be far off."}, "notes": ["The gradients are for atoms at rest. Vzz is the tensor's principal value of largest size. A coupling is the size of eQVzz/h, for the isotope's tabulated quadrupole moment Q (Stone, IAEA, INDC(NDS)-0833, 2021). A site's number counts its element's sites in the structure's order."], "caution": "Some of these results are doubtful; see the notes after them.", "structure": {"cell": {"a": 7.329, "b": 4.234, "c": 10.918}, "sites": [["Sr", "2a", 0, 0, 0], ["La", "2b", 0.5, 0, 0.0992], ["Rh", "2a", 0, 0, 0.2679], ["Rh", "2b", 0.5, 0, 0.8396], ["Al", "4c", 0.1898, 0, 0.7281], ["Al", "4c", 0.3089, 0, 0.3726]], "relaxed_in": "r²SCAN", "starting_structure": "a calculated one from the Open Quantum Materials Database"}, "values": {"sites": {"Sr": {"Vzz_1e21_V_per_m2": -7.43, "asymmetry": 0.85, "isotope": "87Sr", "quadrupole_coupling_size_MHz": 54.8, "highest_NQR_line_MHz": 8.57}, "La": {"Vzz_1e21_V_per_m2": 9.9, "asymmetry": 0.62, "isotope": "139La", "quadrupole_coupling_size_MHz": 49.3, "highest_NQR_line_MHz": 10.1}, "Rh1": {"Vzz_1e21_V_per_m2": 9.51, "asymmetry": 0.02}, "Rh2": {"Vzz_1e21_V_per_m2": 14.0, "asymmetry": 0.1}, "Al1": {"Vzz_1e21_V_per_m2": 2.68, "asymmetry": 0.09, "Vzz_axis": "at 77° to its shortest bond (to Rh)", "isotope": "27Al", "quadrupole_coupling_size_MHz": 9.51, "highest_NQR_line_MHz": 2.85}, "Al2": {"Vzz_1e21_V_per_m2": 2.86, "asymmetry": 0.05, "Vzz_axis": "at 79° to its shortest bond (to Rh)", "isotope": "27Al", "quadrupole_coupling_size_MHz": 10.2, "highest_NQR_line_MHz": 3.04}}}, "ground_state": {"method": "r²SCAN", "program": "dft", "energy_above_hull_meV_per_atom": 40, "magnetic_order": "none"}, "notes_on_the_results": {"notes": ["By Löwdin's projections, Al1's p orbital along the axis of Vzz holds 0.71 electrons, and the two across it 0.74 each on average; Al2's p orbital along the axis of Vzz holds 0.69 electrons, and the two across it 0.74 each on average. These counts move charge from anions to cations, so they compare only between sites with like neighbours, and to about 0.03 electron. In our tests an imbalance of under 0.2 electron followed the gradient poorly.", "At Sr, La, Rh1 and Rh2, a coarser mesh of k-points may change the gradient by up to a quarter, or by 0.04 × 10²¹ V/m² where it is small.", "Where the asymmetry is near 1, Vzz's sign and axis say little."]}, "run_times": {"this_property": ["r²SCAN single point with electric field gradients, 2 runs (8 atoms): 15 s (1,080 k-points) and 24 s (2,400 k-points) on 16 vCPUs (AMD EPYC).", "r²SCAN single point (8 atoms, 540 k-points): 34 s on 4 vCPUs (AMD EPYC).", "Together these used 13 vCPU-minutes."]}}